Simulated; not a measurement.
{"formula": "AgAuZn2", "space_group": "P4/mmm", "property": "orbital make-up of the electronic states", "method": {"name": "r²SCAN, with Löwdin's projections of the states", "program": "our DFT code", "known_error": "In our tests on 61 crystals, our DFT code and VASP agreed within 0.05 eV on a centre and 1 point on a share nine times in ten, but another choice of orbitals often changes a share by 10 to 60% of itself, and typically moves a centre by 0.1 eV, or by 0.3 for an early metal's d and 0.7 for a metal's p."}, "notes": ["Our DFT code projects the states on free atoms' orbitals, made orthogonal by Löwdin's method, and our own script averages over energy, so counts and shares are approximate.", "A shell's centre is the mean energy of the middle 80% of its filled states, over all its element's atoms, and its marks are the means around their 10% and 90% points. Its count includes its share of the bonds, so a formally empty shell has one too.", "In our tests against measurement (in arXiv:1505.05245 and arXiv:2007.11150), r²SCAN put the d states of Zn and Cd 1.6 to 3.2 eV too high.", "Energies are from the Fermi level, and states are counted down to −12 eV, or −17 for Zn 3d. A shell may have gaps between its marks, so its centre is a mean and needn't be a level. Weight in a distant band can pull a mark far out, and the centre too.", "Densities of states are of both spins, and are converged to about 5%, except beside narrow peaks and in dips. Those at the Fermi level are averaged over about 0.1 eV, so beside a steep edge they take in its tail.", "These states are calculated without spin–orbit coupling, which would split Au 5d."], "caution": "Some of these results are doubtful; see the notes after them.", "structure": {"cell": {"a": 4.288, "c": 3.382}, "sites": [["Ag", "1a", 0, 0, 0], ["Au", "1c", 0.5, 0.5, 0], ["Zn", "2e", 0, 0.5, 0.5]], "relaxed_in": "r²SCAN", "starting_structure": "a calculated one from the Alexandria database"}, "values": {"filled_shells": {"Ag 4d": {"electrons_per_atom": 9.9, "centre_eV": -5.45, "lower_mark_eV": -7.1, "upper_mark_eV": -4.3}, "Au 5d": {"electrons_per_atom": 9.8, "centre_eV": -5.15, "lower_mark_eV": -7.1, "upper_mark_eV": -3.9}, "Zn 3d": {"electrons_per_atom": 10.0, "centre_eV": -7.9, "lower_mark_eV": -8.3, "upper_mark_eV": -6.9}}, "states_at_the_fermi_level_per_eV_per_atom": 0.23, "mean_states_per_eV_per_atom_in_ranges_from_the_fermi_level": {"−1.5 to 0 eV": 0.27, "−0.3 to 0 eV": 0.24, "0 to 0.3 eV": 0.23, "0 to 1.5 eV": 0.22}, "shares_at_the_fermi_level_percent": {"Au 5d": 6, "Ag 4d": 4, "Zn 3d": 1, "the rest": 89}, "states_at_the_fermi_level_per_eV_per_atom_of_its_element": {"Ag 4d": 0.035, "Au 5d": 0.055, "Zn 3d": 0.004}}, "ground_state": {"method": "r²SCAN", "program": "our DFT code", "energy_above_hull_meV_per_atom": 19, "magnetic_order": "none"}, "notes_on_the_results": {"notes": ["Within 1.5 eV of the Fermi level the density of states, per eV and atom and averaged over about 0.1 eV, is highest (0.30) at −1.35 eV. Within 1.5 eV of the Fermi level it is lowest (0.21) at +0.95 eV.", "The rest of the states lies in shells that aren't named, such as most elements' outer s, or in no orbital, as between the atoms. At the Fermi level it is so large that the named shells are a poor description. Most metals' empty p shells aren't projected on, so their neighbours' counts and shares take in part of that weight.", "The remaining notes are on the crystal's structure and ground state.", "The crystal's relaxation began in space group Cmmm with 4 atoms in the primitive cell, and ended within 0.03 Å of the higher symmetry of space group P4/mmm.", "The crystal lies 19 meV per atom above another structure of this formula, a measured one (COD 2310025) in space group Fm-3m."]}, "run_times": {"this_property": ["Our DFT code, r²SCAN single point with density of states (4 atoms, 704 k-points, 4,275-point k-mesh for the density of states): 26 s on 4 vCPUs (Intel Xeon)."]}}